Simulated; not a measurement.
{"formula": "SrGa2Te4", "space_group": "Cccm", "property": "Bader charges", "method": {"name": "r²SCAN+rVV10, with Bader's analysis of the density", "program": "our DFT code", "known_error": "In our tests on over 100 crystals, our DFT code's and VASP's mean charges of an element differed by 0.01 e in the median, and by about 0.3 e at most, in perchlorates, where our DFT code's match a calculation with all the electrons."}, "notes": ["A Bader charge is not an oxidation state: in a salt it's usually smaller, and in an alloy it also counts how the atoms share the space.", "Our own script averages the atoms' charges, and gives any maximum of the density on a bond between two like atoms of a non-metal or metalloid to those atoms.", "The values leave out spin–orbit coupling.", "The remaining notes are on the crystal's structure and ground state.", "Without spin–orbit coupling, a narrow gap in r²SCAN+rVV10 of a compound of Sb, Te, Hg or Tl can be too wide as well as too narrow.", "With spin–orbit coupling a gap in r²SCAN+rVV10 is usually too narrow, so it needn't be nearer the real one than the gap without."], "caution": "The crystal's structure or ground state is in some doubt; see the notes after the results.", "structure": {"cell": {"a": 6.727, "b": 11.659, "c": 11.713}, "sites": [["Sr", "4a", 0, 0, 0.25], ["Ga", "8l", 0.0012, 0.2581, 0], ["Te", "8k", 0.25, 0.25, 0.1739], ["Te", "8l", 0.2379, 0.9236, 0]], "relaxed_in": "r²SCAN+rVV10", "starting_structure": "a measured one from the Crystallography Open Database"}, "values": {"mean_charges_e": {"Sr": 1.51, "Ga": 0.71, "Te": -0.73}, "mean_basin_volumes_Å3": {"Sr": 21.2, "Ga": 16.7, "Te": 43.0}}, "ground_state": {"method": "r²SCAN+rVV10", "program": "our DFT code", "energy_above_hull_meV_per_atom": 0, "magnetic_order": "none"}, "notes_on_the_results": {"notes": ["The remaining notes are on the crystal's structure and ground state.", "Learned potentials relaxed some other structures of this formula and put them higher, and DFT didn't calculate them, so one may still be lower."]}, "run_times": {"this_property": ["Our DFT code, r²SCAN+rVV10 single point with Bader charges (14 atoms, 108 k-points): 16 s on 16 vCPUs (AMD EPYC)."]}}